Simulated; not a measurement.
{"formula": "CuAuZn6", "space_group": "P-1", "property": "relaxed structure and formation energy", "method": {"name": "r²SCAN", "program": "dft", "known_error": "On alloys and other crystals with few anions or none in our tests, it missed measured formation enthalpies by 0.05 eV per atom and volumes by 1.5% on average. Its competing phases and elements may have used any of our builds. Put on one zero, their energies agreed within 0.13 meV per atom in nine of ten, but about one magnetic run in fifty ended in another state."}, "notes": ["A learned potential took the relaxation's first steps, and DFT finished it. No distortion of lower symmetry was looked for, except any that an order of spins or orbitals brings, so the crystal may be unstable against one.", "The values with spin–orbit coupling rest on a further run, with no atom moved. All the others leave it out.", "The hull is built from a list of measured and predicted phases of these elements, in the same method. Most of those were relaxed by a learned potential and then loosely by DFT, which in a few left the potential's cell as it was.", "In our tests the cohesive energies of 22 transition metals missed by 0.4 eV per atom on average, and a compound carries its elements' errors in proportion.", "The states at the Fermi level are averaged over about 0.1 eV.", "A label such as Zn1 counts that element's sites, in the structure's order.", "The crystal's structure is within 0.1 Å of space group R-3.", "The formation energy is relative to fcc Cu, fcc Au and hcp Zn.", "Our list of phases has no other structure of this formula, so none was compared."], "structure": {"cell": {"a": 4.887, "b": 4.887, "c": 4.886, "alpha": 94.77, "beta": 94.72, "gamma": 95.08}, "sites": [["Cu", "1a", 0, 0, 0], ["Au", "1h", 0.5, 0.5, 0.5], ["Zn", "2i", 0.0301, 0.4447, 0.7529], ["Zn", "2i", 0.2466, 0.9689, 0.5559], ["Zn", "2i", 0.4445, 0.7527, 0.0303]], "relaxed_in": "r²SCAN", "before_relaxation": {"source": "a calculated one from the Alexandria database", "space_group": "P-1", "cell": {"a": 4.925, "b": 4.95, "c": 5.012, "alpha": 93.61, "beta": 94.09, "gamma": 94.89}, "sites": [["Cu", "1a", 0, 0, 0], ["Au", "1h", 0.5, 0.5, 0.5], ["Zn", "2i", 0.022, 0.4527, 0.7529], ["Zn", "2i", 0.247, 0.9715, 0.5554], ["Zn", "2i", 0.452, 0.7517, 0.024]]}}, "values": {"formation_energy_eV_per_atom": -0.079, "energy_above_hull_meV_per_atom": 56, "cohesive_energy_eV_per_atom": 2.1, "band_gap_eV": 0.0, "states_at_fermi_level_per_eV_per_atom": 0.23, "unenhanced_sommerfeld_coefficient_mJ_per_K2_per_mol_of_atoms": 0.53, "density_g_per_cm3": 9.4, "volume_Å3_per_atom": 14.42, "magnetic_order": "none", "formation_energy_with_spin_orbit_eV_per_atom": -0.083, "band_gap_with_spin_orbit_eV": 0.0, "states_at_fermi_level_with_spin_orbit_per_eV_per_atom": 0.23, "dimensions_of_bonding": 3, "is_polar": false, "nearest_neighbours_Å": {"Zn–Zn": 2.48, "Cu–Zn": 2.57, "Au–Zn": 2.7}, "neighbours": {"Cu": "12 Zn (6 at 2.57 to 2.58 and 6 at 2.89 to 2.90 Å) [distorted icosahedron]", "Au": "12 Zn (6 at 2.70 and 6 at 2.82 Å) [distorted icosahedron]", "Zn1": "8 Zn at 2.48 to 2.97 Å, 2 Cu at 2.57 and 2.90 Å and 2 Au at 2.70 and 2.82 Å", "Zn2": "8 Zn at 2.48 to 2.96 Å, 2 Cu at 2.57 and 2.90 Å and 2 Au at 2.70 and 2.82 Å", "Zn3": "8 Zn at 2.48 to 2.97 Å, 2 Cu at 2.58 and 2.89 Å and 2 Au at 2.70 and 2.82 Å"}, "shortest_distances_of_other_pairs_Å": {"Cu–Au": 3.86}, "lowest_mixture_of_other_formulas": [{"formula": "AuZn3", "space_group": "Pm-3n", "share_of_atoms": 0.5, "formation_energy_eV_per_atom": -0.18, "structure_is_from": "the Materials Project"}, {"formula": "Cu17Zn35", "space_group": "P1", "share_of_atoms": 0.309, "formation_energy_eV_per_atom": -0.115, "structure_is_from": "the Materials Project"}, {"formula": "CuZn7", "space_group": "P-6m2", "share_of_atoms": 0.191, "formation_energy_eV_per_atom": -0.048, "structure_is_from": "Alexandria"}], "energy_above_that_mixture_meV_per_atom": 56}, "notes_on_the_results": {"notes": ["No lower state came from starting with parallel spins."]}, "run_times": {"relaxation_and_ground_state": ["The learned potential PET-MAD, first guess at the structure, which DFT may not use (8 atoms): 14 s on 4 vCPUs (AMD EPYC).", "r²SCAN single point, 2 runs (8 atoms): 16 s (90 k-points, spin-polarised) and 19 s (320 k-points, light settings) on 4 vCPUs (AMD EPYC).", "r²SCAN single point, 2 runs (8 atoms, 320 k-points, spin-polarised, light settings): 9 to 11 s each on 16 vCPUs (AMD EPYC).", "r²SCAN relaxation, 2 runs (8 atoms): 18 s (360 k-points, 7 steps) and 32 s (810 k-points, 6 steps) on 16 vCPUs (AMD EPYC).", "r²SCAN single point with band energies (8 atoms, 432 k-points, bands at 994 k-points): 16 s on 16 vCPUs (AMD EPYC).", "r²SCAN single point with density of states (8 atoms, 180 k-points, 1,440-point k-mesh for the density of states): 12 s on 16 vCPUs (AMD EPYC).", "r²SCAN+SOC single point with density of states (8 atoms, 180 k-points, 1,440-point k-mesh for the density of states): 55 s on 16 vCPUs (AMD EPYC).", "Together these used 44 vCPU-minutes."]}}